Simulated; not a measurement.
{"formula": "PbS", "space_group": "Fm-3m", "property": "a dopant's or impurity's charge states, levels and formation energy", "of": {"defect": "Mn on Pb's site"}, "series": ["Guests on Pb's site in PbS (Fm-3m)", "Mn on Pb's site in different crystals"], "results": {"r²SCAN+rVV10": {"method": {"name": "r²SCAN+rVV10 supercell at one k-point, searched from several starting structures in PBEsol, corrected for its size, and set against HSE06's band edges, with the energies of the states that are stable or nearly so from a larger supercell of 128 atoms at four k-points", "program": "VASP 6.6.1 for the supercells and the alignment of the band edges, and our DFT code for the host's permittivities, gap in HSE06 and competing phases, with our own scripts for the search, the relaxations and the size correction", "known_error": "As it's run here, against 45 measured levels of 3d metals on a site (19 in Si or Ge), this method was 0.21 eV off on average, or 17% of the gap (101% at worst), and mostly too high, where guessing mid-gap is 24% off. Any that it didn't find in the gap (8) count as at its edge. That missed our pass mark, since it often mistook the change from one guest to another. As it's run here, 30 levels of 3d metals were 0.19 eV from measured ones on average, or 22% of their mean depth, and mostly too high. Any that it didn't find in the gap (1) count as at its edge. For impurities of all sorts it missed our pass mark in Ge, since it lacked over a fifth of the levels and it often mistook the change from one guest to another: 29 levels were 24% of the gap off on average, and mostly too high. The tests of the method as it's run here weren't blind: the calculation, and our rules for which values count, were refined after results on those cases had been seen, though nothing was fitted to them. With earlier builds and no larger supercell, a blind test passed our mark on 28 levels of Ti to Cu, nearly all in tetrahedral semiconductors, whose depths were 0.18 eV from measured ones on average (21% of the mean depth), though both in gaps of over 3.5 eV were 0.8 eV too high. Formation energies were checked only for 8 interstitial 3d metals in Si, and were 0.43 eV (16%) from measured ones on average, and mostly too low.", "formation_energies": "They are VASP's, all lowered by 0.02 eV, which is our DFT code's difference from it on single points at a charge of 0, each with its own elements. That is because VASP's PAW files here are lighter."}, "values": {"host_band_gap_in_HSE06_eV": 0.8, "stable_charges": [0], "transition_levels": [], "formation_energy_with_fermi_level_at_valence_band_top_eV": {"0": 0.56}, "formation_energy_with_fermi_level_in_mid_gap_eV": 0.56, "growth_for_these_energies": {"favours_the_defect": "most", "chemical_potentials_from_elements_at_0_K_eV": {"Mn": -0.99, "Pb": 0.0}, "in_equilibrium_with": ["solid MnS from the Materials Project"]}, "unpaired_electrons": {"0": 5}}, "bader_charges": {"method": "Bader's partition of r²SCAN+rVV10's density in our DFT code, on VASP's structures and spins, in units of e. They are usually much smaller than formal charges.", "by_the_cell's_charge": {"0": {"guest": 1.25, "atom_that_it_replaces": 1.06, "nearest_neighbours": [{"element": "S", "count": 4, "mean_charge": -1.1, "in_the_perfect_crystal": -1.06}]}}}, "second_code": {"method": "Our DFT code repeated the stable states in r²SCAN+rVV10 as single points on VASP's structures and spins, with its own PAW files and its own energies of the elements. It then searched each for a lower electronic state, with the spin free and the atoms held. The structures, the band edges, any change in a larger supercell and any hydrogen-like estimate are taken from the first calculation, so those aren't checked.", "formation_energy_from_the_elements_in_mid_gap": {"VASP_eV": -0.42, "dft_eV": -0.44, "difference_as_percent": -4.6}, "search_by_charge": {"0": "It found no state more than 0.05 eV lower."}}}, "HSE06": {"method": {"name": "HSE06 supercell at one k-point, with the atoms relaxed from where r²SCAN+rVV10 left them after a search in PBEsol, and also from where the other hybrid did, and corrected for its size, with r²SCAN+rVV10's changes of energy in a larger supercell of 128 atoms at four k-points", "program": "Our DFT code, after the semilocal runs in VASP 6.6.1, with our own scripts for the search, the relaxations and the size correction", "known_error": "As it's run here, against 45 measured levels of 3d metals on a site (19 in Si or Ge), this method was 0.18 eV off on average, or 16% of the gap (101% at worst), where guessing mid-gap is 24% off. Any that it didn't find in the gap (7) count as at its edge. That missed our pass mark, since it often mistook the change from one guest to another. As it's run here, 30 levels of 3d metals were 0.18 eV from measured ones on average, or 21% of their mean depth. Any that it didn't find in the gap (5) count as at its edge. For impurities of all sorts it missed our pass mark in Ge, since it lacked over a fifth of the levels and it often mistook the change from one guest to another: 30 levels were 24% of the gap off on average, and mostly too high. The tests of the method as it's run here weren't blind: the calculation, and our rules for which values count, were refined after results on those cases had been seen, though nothing was fitted to them."}, "values": {"host_band_gap_eV": 0.8, "stable_charges": [0], "transition_levels": []}}, "DD-RSH-CAM": {"method": {"name": "DD-RSH-CAM supercell at one k-point, with the atoms relaxed from where r²SCAN+rVV10 left them after a search in PBEsol, and also from where the other hybrid did, and corrected for its size, with r²SCAN+rVV10's changes of energy in a larger supercell of 128 atoms at four k-points", "program": "Our DFT code, after the semilocal runs in VASP 6.6.1, with our own scripts for the search, the relaxations and the size correction", "known_error": "As it's run here, against 42 measured levels of 3d metals on a site (19 in Si or Ge), this method was 0.23 eV off on average, or 19% of the gap (89% at worst), where guessing mid-gap is 24% off. Any that it didn't find in the gap (7) count as at its edge. That missed our pass mark, since it often mistook the change from one guest to another. It gave no value for 3 more. As it's run here, 27 levels of 3d metals were 0.44 eV from measured ones on average, or 51% of their mean depth. We count that as a miss. Any that it didn't find in the gap (7) count as at its edge. It gave no value for 3 more, which may be the harder ones. For impurities of all sorts it missed our pass mark in Ge, since it lacked over a fifth of the levels and it often mistook the change from one guest to another: 30 levels were 23% of the gap off on average, and mostly too high. The tests of the method as it's run here weren't blind: the calculation, and our rules for which values count, were refined after results on those cases had been seen, though nothing was fitted to them."}, "values": {"host_band_gap_eV": 0.59, "stable_charges": [0], "transition_levels": []}}}, "agreement": "The functionals r²SCAN+rVV10, HSE06 and DD-RSH-CAM agree that this defect stays neutral, with no donor or acceptor level. These results aren't independent: the hybrids start from r²SCAN+rVV10's structures and spins, or from each other's, and try no other charge, and r²SCAN+rVV10 takes HSE06's band edges.", "formation_energy_from_the_elements_in_mid_gap": {"about": "The guest comes from its element at 0 K, and any atom that it replaces returns to its own, so no compound limits their chemical potentials. The Fermi level is in the middle of HSE06's gap, and each method has its own lowest charge there. The elements have r²SCAN's structures and magnetic orders in each method, but for weak moments and moves worth under 0.05 eV, and any change that r²SCAN found in a larger supercell is added in each. Unless it's noted otherwise, the r²SCAN and rev-vdW-DF2 values are VASP's, shifted by our DFT code's difference from it on single points in r²SCAN. The HSE06 value comes from the same code and supercells as its levels, with no dispersion forces. The rev-vdW-DF2 value comes from single points in VASP on r²SCAN's structures and spins, at each charge within 0.5 eV of the lowest in r²SCAN. HSE06's and rev-vdW-DF2's formation energies haven't been checked against measurements. HSE06's value rests on elemental Mn, and a hybrid is poorly suited to a magnetic metal.", "r²SCAN+rVV10": {"program": "VASP, shifted towards our DFT code", "charge": 0, "energy_eV": -0.44}, "HSE06": {"program": "our DFT code", "charge": 0, "energy_eV": -1.37, "by_charge_with_fermi_level_at_valence_band_top_eV": {"0": -1.37}}, "rev-vdW-DF2": {"program": "VASP, shifted towards our DFT code", "charge": 0, "energy_eV": 0.35}, "agreement": {"on_the_sign": "they disagree", "spread_eV": 1.72, "spread_as_percent_of_the_mean_size": 239}}, "explaining_quantities": {"about": "These are for the first supercell, and the charges that came out stable, except those whose energy is only an estimate. Each functional relaxes from the last one's structure, and stops once it's predicted to gain under 8 meV more (16 in r²SCAN, after its first step), so distances may be a few hundredths of an Å off its own minimum, or still the last one's. One k-point can split bonds that should be equal, by as much as 6% for a soft centre in a narrow gap, and so a splitting of that size doesn't show a real distortion. A guest's move off its site may be false too. Orbitals are Kohn–Sham ones at the supercell's one k-point, which misses the band edges, and count from that functional's own valence-band top with no correction for the cell's charge, so they aren't transition levels. The nearest atoms needn't all be bonded.", "host_band_edges_on_r²SCAN+rVV10's_structure_with_the_mean_potentials_aligned": {"r²SCAN+rVV10": {"valence_band_top_eV": 0.0, "conduction_band_bottom_eV": 0.6}, "HSE06": {"valence_band_top_eV": -0.15, "conduction_band_bottom_eV": 0.66}}, "host_static_permittivity_in_r²SCAN_principal_values": [217.1, 217.1, 217.1], "r²SCAN+rVV10": {"moments_and_shares": "within VASP's atomic spheres", "nearest_atoms_of_the_replaced_atom_Å": {"S": [2.97, 2.97, 2.97, 2.97, 2.97, 2.97]}, "by_charge": {"0": {"nearest_atoms_Å": {"S": [2.54, 2.54, 2.54, 2.54, 3.3, 3.3]}, "guest_off_its_site_Å": 0.37, "largest_move_of_a_host_atom_Å": 0.48, "the_cell's_moment_μB": 5, "moment_on_the_guest_μB": 4.42, "highest_filled_orbital": {"eV": -0.38, "percent_on_the_guest": 6}, "lowest_empty_orbital": {"eV": 0.98, "percent_on_the_guest": 0}}}}, "HSE06": {"moments_and_shares": "Hirshfeld's and Voronoi's, in our DFT code", "nearest_atoms_of_the_replaced_atom_Å": {"S": [2.97, 2.97, 2.97, 2.97, 2.97, 2.97]}, "by_charge": {"0": {"nearest_atoms_Å": {"S": [2.54, 2.55, 2.55, 2.55, 3.26, 3.27]}, "guest_off_its_site_Å": 0.35, "largest_move_of_a_host_atom_Å": 0.47, "the_cell's_moment_μB": 5, "moment_on_the_guest_μB": 4.6, "highest_filled_orbital": {"eV": -0.47, "percent_on_the_guest": 1}, "lowest_empty_orbital": {"eV": 1.21, "percent_on_the_guest": 0}}}}, "DD-RSH-CAM": {"moments_and_shares": "Hirshfeld's and Voronoi's, in our DFT code", "nearest_atoms_of_the_replaced_atom_Å": {"S": [2.97, 2.97, 2.97, 2.97, 2.97, 2.97]}, "by_charge": {"0": {"nearest_atoms_Å": {"S": [2.61, 2.62, 2.64, 2.65, 2.99, 2.99]}, "guest_off_its_site_Å": 0.11, "largest_move_of_a_host_atom_Å": 0.38, "the_cell's_moment_μB": 5, "moment_on_the_guest_μB": 4.72, "highest_filled_orbital": {"eV": -0.51, "percent_on_the_guest": 0}, "lowest_empty_orbital": {"eV": 1.02, "percent_on_the_guest": 0}}}}}, "structure": {"host": {"relaxed_in": "r²SCAN+rVV10", "relaxed_by": "our DFT code", "cell": {"a": 5.942}, "sites": [["Pb", "4a", 0, 0, 0], ["S", "4b", 0.5, 0.5, 0.5]], "starting_structure": "a measured one from the Crystallography Open Database"}, "defect_in_r²SCAN+rVV10": {"supercell_vectors_Å": [[8.913, 0.0, -8.913], [0.0, 8.913, -8.913], [8.913, 8.913, 0.0]], "the_16_nearest_atoms_from_the_guest_by_charge_Å": {"0": [["S", 2.52, 0.0, -0.25], ["S", -0.26, 0.0, 2.53], ["S", -0.31, 2.5, -0.31], ["S", -0.31, -2.5, -0.31], ["S", -3.28, 0.0, -0.27], ["S", -0.28, 0.0, -3.29], ["Pb", 2.79, 0.01, 2.78], ["Pb", -0.21, -2.95, 2.74], ["Pb", 2.74, -2.95, -0.21], ["Pb", 2.73, 2.98, -0.21], ["Pb", -0.21, 2.98, 2.73], ["Pb", -3.17, 0.01, 2.73], ["Pb", 2.73, 0.01, -3.17], ["Pb", -3.15, -2.9, -0.22], ["Pb", -0.22, -2.9, -3.15], ["Pb", -3.14, 2.93, -0.22]]}}}, "notes": {"on all the methods": ["Charges from +5 to −1 were calculated, in a supercell of 54 atoms whose images lie 12.6 Å apart. There, at one mean-value k-point, away from Γ, VASP relaxed 53 defect structures with PBEsol, and then, with r²SCAN+rVV10, the best at each charge that the defect held. A relaxation stops, often at its first step in the second functional, once it is predicted to gain under 4 meV more in the first or 8 meV in the second (16 after its first step), and that gain is counted. One that runs out of steps may have up to 50 meV left. The size correction (after Kumagai and Oba) uses a static permittivity of over 200. Of the structures in PBEsol, 12 began from random distortions, at a charge of 0. Where PBEsol left other forms near the best there, the lowest few were relaxed in r²SCAN+rVV10 too. Last, one in PBEsol began from the best structure of a nearby charge. That stage found no clearly lower state that is counted. Since the first supercell's size can decide between close structures, two more of them, at a charge of 0, were relaxed in r²SCAN+rVV10 in a larger one too. No clearly lower state came of that.", "Only the nearest neighbours are listed, so longer bonds may be left out.", "Every value leaves out spin–orbit coupling, which in r²SCAN+rVV10 narrows the host's gap by 0.48 eV (82%).", "The host was relaxed with its symmetry kept. On a coarser k-mesh that both codes took, VASP's gap with the supercell's PAW files differs from our DFT code's in HSE06 by +0.011 eV (+1.4%), and in DD-RSH-CAM by +0.051 eV (+8.7%). The conduction-band bottom is set by our DFT code's gap, so depths below it from VASP's cells would change by as much against VASP's own.", "DD-RSH-CAM's share of exact exchange comes from the electronic permittivity in r²SCAN, and wasn't made self-consistent. Fitted to the screening in the random-phase approximation on r²SCAN's bands, its inverse range is 1.22 Å⁻¹.", "Spin–orbit coupling closes the host's gap in r²SCAN, or nearly does, and may invert its bands, so that gap's change may understate how far the edges move.", "The search can still miss a lower structure. In 91 settled defects of a random sample, twelve further random starting structures at each charge that they held lowered the least energy at some Fermi level by over 0.1 eV in 11, in r²SCAN's first supercell. The median of those falls was 0.4 eV (17% of the gap), and the largest 1.9 eV. Counting unstable charges too, 27 of 424 states fell by over 0.1 eV. This record's values include no such further random structures.", "To scale any error here, 0.1 eV is 12% of this crystal's gap in HSE06. The tests and other runs of ours that the methods' notes cite mostly used earlier builds of the programs."], "on r²SCAN+rVV10": ["Aligned by the mean electrostatic potential, HSE06's valence-band top lies 0.15 eV below r²SCAN+rVV10's, and its conduction-band bottom 0.06 eV above r²SCAN+rVV10's, whose gap is 0.60 eV with the supercell's settings. Unless it is said below, a deep level stays put while those edges move, so its depth changes by that edge's shift.", "With r²SCAN+rVV10, VASP also relaxed the states that are stable or nearly so in a larger supercell, of 128 atoms whose images lie 16.8 Å apart, and corrected them likewise. That changed their energies by +0.10 eV at 0. In that cell they and the perfect crystal were last relaxed with four k-points in place of one, which by itself changed their energies by up to 0.03 eV. The results include those changes, while the structures are the first cell's. Any other charge takes the change of the nearest one that was repeated. Counting from the valence-band top, the first cell alone gave no level in the gap.", "The defect is neutral at every Fermi level, with no level in the gap.", "At a charge of 0, with five unpaired electrons and 97% of the atoms' spin on one Mn, it has 4 S at 2.54 Å, where Pb had 6 S at 2.97 Å (of which 2 S are now 3.30 Å away), and lies 0.4 Å off the site.", "Where Mn has a partly filled d or f shell, its levels are less sure, since r²SCAN misplaces such a shell.", "With the Fermi level at the valence-band top, the formation energy is 3.82 eV at a charge of +5. By these runs that charge is never stable, and in a larger cell the defect may not keep it.", "No formation energy is given at a charge of +3 or −1, where the spin that lay lowest in PBEsol had some of its charge in a band, so that the one that was kept may be an excited state.", "The chemical potentials rest on energies at 0 K in r²SCAN+rVV10, by our DFT code, of the elements, the host and any competing phases, each relaxed within its symmetry and searched for lower magnetic states in small cells. Those phases were picked from lists of known and predicted crystals by earlier calculations and learned potentials' estimates, so one may have been missed. Unmeasured cells that seem to be only the host with a little of the guest weren't counted.", "The formation energy depends only on the difference between the two chemical potentials, and other pairs may give the same."], "on HSE06": ["Our DFT code then relaxed the perfect cell and eight of the defect's structures in HSE06, on the same lattice but without dispersion forces. The perfect cell's atoms hardly moved. The valence-band top is the perfect cell's highest level, moved by HSE06's step from its k-point to the true top, and the gap of 0.8 eV is HSE06's by our DFT code.", "At each structure's end our DFT code searched for a lower electronic state, with the net spin free. The atoms were held in that search, so it can miss a state that is lower only once they have moved. At a charge of +5 it found a state 0.94 eV lower, with a net moment of 2.0 μB, which isn't counted, since a carrier is in a band or a wide orbital there, which gains too much by exchange with itself in so small a cell. At a charge of +3 it found a state 2.27 eV lower, with a net moment of 2.0 μB, which isn't counted, since a carrier is in a band or a wide orbital there, which gains too much by exchange with itself in so small a cell.", "At a charge of 0 the defect was also relaxed from the structure and spin that it has in DD-RSH-CAM, which gave no clearly lower state that it holds tightly.", "With r²SCAN+rVV10, VASP also relaxed the states that are stable or nearly so in a larger supercell, of 128 atoms whose images lie 16.8 Å apart, and corrected them likewise. That changed their energies by +0.10 eV at 0. In that cell they and the perfect crystal were last relaxed with four k-points in place of one, which by itself changed their energies by up to 0.03 eV. HSE06 wasn't run in that cell, and its energies at those charges are given the same changes. Any other charge takes the change of the nearest one that was repeated.", "The defect is neutral at every Fermi level, with no level found in the gap. No positive state was found to be stable in the gap. No negative state was found to be stable in the gap.", "Counting from the valence-band top, the study from r²SCAN+rVV10's energies, in the same gap, has no level in the gap.", "At a charge of 0, with five unpaired electrons and 92% of the atoms' spin on one Mn, it has 4 S at 2.55 Å, where Pb had 6 S at 2.97 Å (of which 2 S are now 3.26 Å away), and lies 0.3 Å off the site.", "In HSE06 some of the charge is in a band at a charge of −1, so that state is left out.", "The defect's own relaxation in HSE06 gained 0.05 eV at +5, 0.07 eV at +3 and 0.01 eV at 0.", "Where Mn has a partly filled d or f shell, its levels are less sure, since its starting structures and spins come from semilocal functionals, and a hybrid too can misplace such a shell."], "on DD-RSH-CAM": ["Our DFT code then relaxed the perfect cell and eight of the defect's structures in DD-RSH-CAM, on the same lattice but without dispersion forces. The perfect cell's atoms hardly moved. The valence-band top is the perfect cell's highest level, moved by DD-RSH-CAM's step from its k-point to the true top, and the gap of 0.6 eV is DD-RSH-CAM's by our DFT code. DD-RSH-CAM's share of exact exchange falls from 100% at short range to 7% at long range, which is the inverse of the crystal's electronic permittivity, and is half way between at 0.4 Å.", "At each structure's end our DFT code searched for a lower electronic state, with the net spin free. The atoms were held in that search, so it can miss a state that is lower only once they have moved. At a charge of −1 it found a state 5.37 eV lower, with a net moment of 6.0 μB, which isn't counted, since a carrier is in a band or a wide orbital there, which gains too much by exchange with itself in so small a cell.", "At a charge of 0 the defect was also relaxed from the structure and spin that it has in HSE06, which gave no clearly lower state that it holds tightly.", "With r²SCAN+rVV10, VASP also relaxed the states that are stable or nearly so in a larger supercell, of 128 atoms whose images lie 16.8 Å apart, and corrected them likewise. That changed their energies by +0.10 eV at 0. In that cell they and the perfect crystal were last relaxed with four k-points in place of one, which by itself changed their energies by up to 0.03 eV. DD-RSH-CAM wasn't run in that cell, and its energies at those charges are given the same changes. Any other charge takes the change of the nearest one that was repeated.", "The defect is neutral at every Fermi level, with no level found in the gap. No positive state was found to be stable in the gap. No negative state was found to be stable in the gap.", "Counting from the valence-band top, the study from r²SCAN+rVV10's energies, in HSE06's gap of 0.8 eV, has no level in the gap.", "At a charge of 0, with five unpaired electrons and 94% of the atoms' spin on one Mn, it has 6 S at 2.61 to 2.99 Å, where Pb had 6 S at 2.97 Å.", "In DD-RSH-CAM some of the charge is in a band at a charge of +5 and +3, so those are left out.", "The defect's own relaxation in DD-RSH-CAM gained 0.06 eV at 0 and 0.24 eV at −1.", "Where Mn has a partly filled d or f shell, its levels are less sure, since its starting structures and spins come from semilocal functionals, and a hybrid too can misplace such a shell."]}, "run_times": ["HSE06 single point, with a search for lower states, in our DFT code (54 atoms): 403 s on 8 vCPUs (Intel Xeon).", "HSE06 relaxation, with a search for lower states, in our DFT code, 9 runs (54 atoms): 96 to 3,389 s each on 8 vCPUs (AMD EPYC, Intel Xeon).", "HSE06 band edges of the host in our DFT code (2 atoms): 17 s on 16 vCPUs (AMD EPYC).", "DD-RSH-CAM single point, with a search for lower states, in our DFT code (54 atoms): 337 s on 8 vCPUs (Intel Xeon).", "DD-RSH-CAM relaxation, with a search for lower states, in our DFT code, 10 runs (54 atoms): 187 to 5,573 s each on 8 vCPUs (AMD EPYC, Intel Xeon).", "DD-RSH-CAM band edges of the host in our DFT code (2 atoms): 12 s on 16 vCPUs (Intel Xeon).", "HSE06 single point of a reference in our DFT code, 2 runs (1 to 29 atoms): 21 to 716 s each on 8 vCPUs (AMD EPYC).", "r²SCAN+rVV10 single point, with a search for lower states, in our DFT code, 2 runs (54 atoms): 44 to 58 s each on 8 vCPUs (AMD EPYC).", "r²SCAN+rVV10 single point of a reference in our DFT code, 2 runs (1 to 29 atoms): 14 to 79 s each on 8 vCPUs (AMD EPYC, Intel Xeon)."]}